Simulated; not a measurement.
{"formula": "CsAuI3", "space_group": "I4/mmm", "property": "relaxed structure and ground state", "method": {"name": "SCAN", "program": "VASP 6.6.1", "in_general": "The crystal is relaxed with density functional theory in VASP, a plane-wave PAW code, using SCAN, a meta-GGA functional, with spin. DFT starts from a learned potential's guess (PET-MAD or PET-OMat) where that lies near the starting structure, and from the starting structure too where the guess goes far. A few collinear magnetic orders are tried wherever a moment survives, and the relaxation keeps the starting symmetry unless such an order lowers it. All this is at 0 K, for perfectly ordered crystals, without zero-point energy, spin–orbit coupling, a Hubbard U or long-range dispersion forces. VASP gives the energies, forces and stresses, and our own optimiser moves the atoms and the cell, with the stress corrected for the finite cutoff.", "caveats": ["Spin–orbit coupling, which is left out, may narrow this gap. In our tests on 207 iodides, pooled over methods from PBE and r²SCAN to hybrids and G₀W₀, it took 0.2 eV off the gap in the median, and up to 0.5."]}, "values": {"volume_Å3_per_atom": 41.72, "density_g_per_cm3": 5.66, "formation_energy_eV_per_atom": -0.836, "band_gap_eV": 0.85, "least_direct_gap_eV": 0.86, "magnetic_order": "none"}, "structure": {"cell": {"a": 8.287, "c": 12.149}, "sites": [["Cs", "4d", 0, 0.5, 0.25], ["Au", "2a", 0, 0, 0], ["Au", "2b", 0, 0, 0.5], ["I", "4e", 0, 0, 0.2125], ["I", "8h", 0.2729, 0.2729, 0]], "relaxed_in": "SCAN", "starting_structure": "a measured one from the Crystallography Open Database", "before_relaxation": {"space_group": "I4/mmm", "cell": {"a": 8.284, "c": 12.092}, "sites": [["Cs", "4d", 0, 0.5, 0.25], ["Au", "2a", 0, 0, 0], ["Au", "2b", 0, 0, 0.5], ["I", "4e", 0, 0, 0.2139], ["I", "8h", 0.2742, 0.2742, 0]]}}, "measured": ["Measured at 297 K: a = 8.284 Å and c = 12.092 Å (Matsushita et al., Acta Crystallographica C, 1997; COD 2006239). The relaxed volume is 0.5% larger. In the measured cell, the relaxed fractional coordinates put every atom within 0.02 Å of its measured place."], "notes_on_the_results": {"notes": ["Relaxed CsAuI₃: space group I4/mmm, 10 atoms in the primitive cell, 41.72 Å³ per atom, 5.66 g/cm³", "Neighbours: Cs has 12 I (4 at 4.17 and 8 at 4.23 Å) [CsI₁₂ cuboctahedron]. Au1 has 6 I (2 at 2.58 and 4 at 3.20 Å, the nearest two 180° apart). Au2 has 6 I (4 at 2.66 and 2 at 3.49 Å) [AuI₄ square]. I1 has 2 Au at 2.58 and 3.49 Å (180° apart) and 4 Cs at 4.17 Å. I2 has 2 Au at 2.66 and 3.20 Å (180° apart) and 4 Cs at 4.23 Å.", "Formation energy: −0.836 eV per atom, from bcc Cs (space group Im-3m), fcc Au (space group Fm-3m) and solid I₂ (space group Cmce).", "Magnetism: no moments survive from a start with parallel spins.", "Band gap (SCAN): 0.85 eV, indirect, from a point near k = (0.43, 0, 0.05) to a point near k = (0.49, 0, 0.08). At their nearest, the two edges' k-points lie 0.05 Å⁻¹ apart. The least direct gap is 0.86 eV, at a point near k = (0.47, 0, 0.03). Spin–orbit coupling, which is left out, may narrow this gap. In our tests on 207 iodides, pooled over methods from PBE and r²SCAN to hybrids and G₀W₀, it took 0.2 eV off the gap in the median, and up to 0.5. Here k is in the reciprocal axes of the conventional cell."]}, "run_times": {"this_calculation": ["VASP, SCAN single point (10 atoms, 16 k-points, spin-polarised, light settings): 2.5 min on 4 vCPUs (AMD EPYC).", "The learned potential PET-OMat, finite-difference Hessian to precondition DFT's relaxation, 2 runs (10 atoms): 8 to 12 s each on 4 vCPUs.", "VASP, SCAN relaxation, 2 runs (10 atoms): 3.3 min (3×3×3 k-mesh, 4 steps) and 6.2 min (75 k-points, 3 steps) on 16 vCPUs.", "VASP, SCAN single point with band energies (10 atoms, 75 k-points, bands at 116 k-points): 13 min on 16 vCPUs (AMD EPYC).", "Together these used 6.1 vCPU-hours."]}}